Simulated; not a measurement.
{"formula": "FrGdCdSe3", "space_group": "Cmcm", "property": "refractive index and optical absorption", "method": {"name": "r²SCAN+rVV10 by independent particles, moved to HSE06's gap, without excitons, local fields, phonons or spin–orbit coupling", "program": "dft", "known_error": "We have no test on magnets, and in our tests on 54 other crystals with direct gaps over 1.2 eV, it missed the refractive index measured below the gap by 3% on average."}, "notes": ["In a magnet one shift for all transitions is crude, and those within an ion's own shell, which colour many such crystals, are missing. r²SCAN+rVV10 misplaces the f levels of Gd, so the transitions from or to them are unreliable.", "The onsets share the error of HSE06's gap. In our tests on 150 semiconductors to which it gave 1 to 4 eV, HSE06 missed the measured gap by 0.3 eV on average, and was up to about 1 eV too narrow in ionic ones.", "The remaining notes are on the crystal's structure and ground state.", "Nearly all the compounds of Fr from which the hull is built are copies of like elements' compounds, so a missing competing phase is likelier than usual.", "The gap in r²SCAN+rVV10 is typically 20 to 30% too narrow, by our tests.", "With spin–orbit coupling a gap in r²SCAN+rVV10 is usually too narrow, so it needn't be nearer the real one than the gap without.", "r²SCAN+rVV10 can choose the wrong magnetic order, or give one to a crystal that really has none."], "caution": "Some of these results are doubtful; see the notes after them.", "values": {"refractive_index_at_long_wavelengths": 2.33, "electronic_permittivity": 5.45, "refractive_index_at_589_nm": 2.49, "refractive_index_at_589_nm_by_polarisation": {"along a": 2.52, "along b": 2.39, "along c": 2.55}, "birefringence_at_long_wavelengths": 0.117, "birefringence_at_589_nm": 0.155, "abbe_number": 11, "onset_of_direct_absorption_at_1_per_μm_eV": 3.05, "onset_above_band_gap_eV": 0.08, "onset_of_direct_absorption_at_10_per_μm_eV": 3.34, "direct_absorption_at_589_nm_per_μm": 0, "efficiency_of_an_ideal_solar_cell_0.5_μm_thick_by_direct_absorption_percent": 4.1}, "structure": {"cell": {"a": 4.287, "b": 16.117, "c": 11.174}, "sites": [["Fr", "4c", 0, 0.2577, 0.25], ["Gd", "4a", 0, 0, 0], ["Cd", "4c", 0, 0.5425, 0.25], ["Se", "4c", 0, 0.9426, 0.25], ["Se", "8f", 0, 0.3807, 0.5456]], "relaxed_in": "r²SCAN+rVV10", "starting_structure": "a guess, made by putting other elements into another crystal's structure, with its cell estimated from like compounds, by learned potentials and a fit to DFT's volumes"}, "ground_state": {"method": "r²SCAN+rVV10", "program": "dft", "energy_above_hull_meV_per_atom": 0, "magnetic_order": "antiferromagnetic"}, "notes_on_the_results": {"notes": ["Every transition is moved up by 0.43 eV, which makes the least direct gap 2.97 eV, as in HSE06. That is also its band gap.", "The transition across r²SCAN+rVV10's least direct gap is allowed: its Kane energy 2|p|²/m is 1.71 eV, as a mean over polarisations (5.1 along a, 0.00 along b and 0.00 along c). Another strong transition lies only 0.08 eV higher, and isn't counted.", "The polarisations' onsets lie close together: their spread, from where one reaches 1 per μm to where all do, is 0.07 eV.", "Up to 10 eV, the mean ε₂, smoothed by 0.1 eV, has a peak of 7.8 at 5.2 eV.", "Sunlight (AM1.5G) offers 2.0 mA/cm² above the band gap of 2.97 eV, of which a film 500 nm thick on a mirror, with no reflection at its front, absorbs 1.7. With only the radiative loss of a perfect absorber with that gap, a film's efficiency would be 4.1%.", "Spin–orbit coupling, which is left out, narrows the band gap by an estimated 0.23 eV, and may move the onsets by as much. The Abbe number would be lower, with the edge so near to blue light.", "The remaining notes are on the crystal's structure and ground state.", "The ground state's band edges weren't searched for again with spin–orbit coupling, so its gap with that may be too wide."]}, "run_times": {"this_property": ["HSE06 single point with band energies (24 atoms, 6 k-points, bands at 2 k-points, spin-polarised): 69 s on 32 vCPUs (Intel Xeon).", "PBEsol+U single point (24 atoms, 4 k-points, spin-polarised): 56 s on 4 vCPUs (Intel Xeon).", "HSE06 single point (24 atoms, 6 k-points, spin-polarised): 36 s on 32 vCPUs (Intel Xeon).", "r²SCAN+rVV10 single point with independent-particle optics, with its SCF unconverged (24 atoms, 72 k-points, 181 empty bands, spin-polarised): 12 min on 16 vCPUs (Intel Xeon).", "r²SCAN+rVV10 single point with independent-particle optics, 2 runs (24 atoms, 72 k-points, spin-polarised): 3.5 min (1 k-point for the optics, 103 empty bands) and 2.3 h (181 empty bands, k·p interpolation between the k-points) on 16 vCPUs (Intel Xeon).", "Together these used 42 vCPU-hours."]}}